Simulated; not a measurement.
{"formula": "KGaSe2", "space_group": "C2/c", "property": "refractive index and optical absorption", "method": {"name": "r²SCAN+rVV10 by independent particles, moved to HSE06's gap, without excitons, local fields, phonons or spin–orbit coupling", "program": "dft", "known_error": "In our tests on 54 crystals with direct gaps over 1.2 eV, it missed the refractive index measured below the gap by 3% on average, while Abbe numbers were about a quarter too high, and absorption near the edge was often only half the measured."}, "notes": ["The onsets share the error of HSE06's gap. In our tests on 150 semiconductors to which it gave 1 to 4 eV, HSE06 missed the measured gap by 0.3 eV on average, and was up to about 1 eV too narrow in ionic ones.", "The remaining notes are on the crystal's structure and ground state.", "The gap in r²SCAN+rVV10 is typically 20 to 30% too narrow, by our tests."], "structure": {"cell": {"a": 10.878, "b": 10.877, "c": 15.364, "beta": 100.21}, "sites": [["K", "8f", 0.0357, 0.1872, 0.3912], ["K", "8f", 0.216, 0.438, 0.1137], ["Ga", "8f", 0.1018, 0.1889, 0.6624], ["Ga", "8f", 0.1456, 0.4363, 0.8375], ["Se", "4e", 0, 0.4279, 0.25], ["Se", "4e", 0, 0.9468, 0.25], ["Se", "8f", 0.0464, 0.3129, 0.9354], ["Se", "8f", 0.2042, 0.0624, 0.5669], ["Se", "8f", 0.2405, 0.1876, 0.2499]], "relaxed_in": "r²SCAN+rVV10", "starting_structure": "a calculated one from the Materials Cloud three-dimensional crystals database, as copied in the data set Massive Atomic Diversity"}, "values": {"refractive_index_at_long_wavelengths": 2.21, "electronic_permittivity": 4.9, "refractive_index_at_589_nm": 2.33, "refractive_index_at_589_nm_by_polarisation": {"perpendicular to the ab plane": 2.29, "along b": 2.35, "along a": 2.35}, "birefringence_at_long_wavelengths": 0.039, "birefringence_at_589_nm": 0.062, "abbe_number": 14, "onset_of_direct_absorption_at_1_per_μm_eV": 3.12, "onset_above_band_gap_eV": 0.16, "onset_of_direct_absorption_at_10_per_μm_eV": 3.75, "direct_absorption_at_589_nm_per_μm": 0, "efficiency_of_an_ideal_solar_cell_0.5_μm_thick_by_direct_absorption_percent": 3.1}, "ground_state": {"method": "r²SCAN+rVV10", "program": "dft", "energy_above_hull_meV_per_atom": 0, "magnetic_order": "none"}, "notes_on_the_results": {"notes": ["Every transition is moved up by 0.54 eV, which makes the least direct gap 2.96 eV, as in HSE06. That is also its band gap.", "The transition across r²SCAN+rVV10's least direct gap, at Γ, is forbidden or nearly so: its Kane energy 2|p|²/m is under 0.01 eV. The first transition at that point whose mean Kane energy is 1 eV or more lies 0.12 eV higher.", "Some polarisation reaches 1 per μm at 3.10 eV, and at 3.54 eV all of them do, a spread of 0.44 eV. The first polarisation lies along b and the last perpendicular to the ab plane, 90° apart.", "Up to 10 eV, the mean ε₂, smoothed by 0.1 eV, has peaks of 6.1 at 5.1 eV and 9.4 at 7.0 eV.", "Sunlight (AM1.5G) offers 2.1 mA/cm² above the band gap of 2.96 eV, of which a film 500 nm thick on a mirror, with no reflection at its front, absorbs 1.3. With only the radiative loss of a perfect absorber with that gap, a film's efficiency would be 3.1%."]}, "run_times": {"this_property": ["HSE06 single point with band energies (32 atoms, 12 k-points, bands at 3 k-points): 46 s on 32 vCPUs (AMD EPYC).", "r²SCAN+rVV10 single point with independent-particle optics (32 atoms, 24 k-points, 12-point k-mesh for the optics, 374 bands, k·p interpolation between the k-points): 79 s on 16 vCPUs (AMD EPYC).", "r²SCAN+rVV10 single point with independent-particle optics (32 atoms, 24 k-points, 1 k-point for the optics, 58 empty bands): 40 s on 16 vCPUs (AMD EPYC).", "Together these used 56 vCPU-minutes."]}}